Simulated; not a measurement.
{"formula": "K3Pa2PuSe6", "space_group": "C2/m", "property": "electric field gradients and quadrupole couplings", "method": {"name": "r²SCAN+rVV10", "program": "dft", "known_error": "In our tests on 74 crystals, none a known magnet or with a U, 83 quadrupole couplings lay typically 10% from the measured ones, but small ones can be far off, and in four salts with nearly degenerate d orbitals Fe's Mössbauer splittings were mostly 1.6 to 3 times too large."}, "notes": ["The gradients are for atoms at rest. Vzz is the tensor's principal value of largest size. A coupling is the size of eQVzz/h, for the isotope's tabulated quadrupole moment Q (Stone, IAEA, INDC(NDS)-0833, 2021). A site's number counts its element's sites in the structure's order.", "Spin–orbit coupling is left out, which can move the gradients at and beside Pa and Pu. In our tests it moved some heavy elements' by next to nothing, and Bi's in Bi₂Se₃ by over half.", "The gradients are those of the magnetic state, whose order, uneven filling of the orbitals or slight distortion can give a site a gradient or an asymmetry that the structure's symmetry forbids. Where it makes a site's atoms differ, the largest is given. An NQR line leaves out the hyperfine field of that order, which would split it.", "The remaining notes are on the crystal's structure and ground state.", "Few compounds of Pa have been made, so a missing competing phase is likelier than usual.", "A partly filled 5f shell has several states in r²SCAN, and a calculation can end in one that is up to 0.1 eV per atom above the lowest, with another gap and another ranking of the magnetic orders.", "The ground state's moments on protactinium and plutonium are the spins alone, without the orbital moments that spin–orbit coupling brings. The real moments on protactinium and plutonium, and their order, may be quite different, or they may vanish.", "r²SCAN puts the filled 5f levels of protactinium and plutonium too high and the empty ones too low, so the real gap may be much wider than r²SCAN's.", "The ground state's band edges weren't searched for again with spin–orbit coupling, so its gap with that may be too wide. The ground state's two gaps alone don't show whether spin–orbit coupling has inverted the bands.", "r²SCAN+rVV10 can choose the wrong magnetic order, or give one to a crystal that really has none."], "values": {"sites": {"K1": {"Vzz_1e21_V_per_m2": -1.46, "asymmetry": 0.06, "Vzz_axis": "at 38° to its shortest bond (to Se)", "isotope": "39K", "quadrupole_coupling_size_MHz": 2.12, "highest_NQR_line_MHz": 1.06}, "K2": {"Vzz_1e21_V_per_m2": -1.41, "asymmetry": 0.06, "Vzz_axis": "at 45° to its shortest bond (to Se)", "isotope": "39K", "quadrupole_coupling_size_MHz": 2.05, "highest_NQR_line_MHz": 1.03}, "Pa": {"Vzz_1e21_V_per_m2": null}, "Pu": {"Vzz_1e21_V_per_m2": null}, "Se1": {"Vzz_1e21_V_per_m2": 0.39, "asymmetry": 0.36}, "Se2": {"Vzz_1e21_V_per_m2": 0.44, "asymmetry": 0.42}}}, "structure": {"cell": {"a": 7.254, "b": 12.567, "c": 8.071, "beta": 107.44}, "sites": [["K", "2a", 0, 0, 0], ["K", "4g", 0, 0.3357, 0], ["Pa", "4h", 0, 0.167, 0.5], ["Pu", "2d", 0, 0.5, 0.5], ["Se", "4i", 0.2312, 0, 0.7148], ["Se", "8j", 0.2422, 0.3299, 0.7157]], "relaxed_in": "r²SCAN+rVV10", "starting_structure": "a calculated one from the Alexandria database"}, "ground_state": {"method": "r²SCAN+rVV10", "program": "dft", "energy_above_hull_meV_per_atom": 19, "magnetic_order": "antiferromagnetic"}, "notes_on_the_results": {"notes": ["In 10²¹ V/m², Vzz comes out as −0.26 (asymmetry 0.41) at Pa and −4.52 (asymmetry 0.07) at Pu. That isn't given as a value, since the f shell may be partly filled, and this calculation can't be relied on for which of its orbitals are filled."]}, "run_times": {"this_property": ["r²SCAN+rVV10 single point with electric field gradients (24 atoms, 147 k-points, spin-polarised): 7.1 min on 16 vCPUs (Intel Xeon)."]}}